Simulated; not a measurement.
{"material": "amorphous Ti₇₇Nb₁₆Ta₇ oxide", "family": "optical oxide films and glasses", "design": {"base": "Ti", "second": "Ta", "second_percent": 7, "third": "Nb", "third_percent": 16, "fourth": null, "fourth_percent": 0}, "nominal_atomic_percent": {"Nb": 5.14, "O": 67.9, "Ta": 2.25, "Ti": 24.72}, "method": "One cell of this glass, which learned potentials quenched from the melt and DFT then relaxed. One cell's values scatter about the glass's. Springs kept the hot anions from pairing. So fast a quench leaves more disorder than a real glass has, and the composition may really crystallise or unmix. VASP then calculated the cells in r²SCAN+rVV10 at one k-point, without spin. A cell counts as relaxed if no force is over 0.15 eV/Å. A learned potential proposes how the ions follow a strain or a field, and directions in which it slides are pinned. That can leave one cell's modulus a fifth too high. The moduli are Voigt's averages, an upper bound. Neighbours are counted within 1.32 times the cation's usual distance to its three nearest anions, and their means are over the cations. The mean bond length averages each kind of bond's median. The formation energy is from the elements' crystals and molecules, whose runs had their own cutoff and k-meshes, with no correction. The electrons' responses are plain r²SCAN's. The spectrum is of independent electrons on a finer mesh, with the empty bands raised by HSE06's shift. Tauc's line is fitted where α is 30,000 to 200,000 per cm, and no gap is given where it ends well below the cells' lowest transitions. The index is at 633 nm, from ε∞ in a finite field, with that spectrum's dispersion.", "check_against_measurements": {"summary": "Against measurements on dense films and bulk glasses of oxides and oxynitrides, this method's mean error, and its root-mean-square error in a change, were: density 1% low and 5% (45 cases); Young's modulus 18% low and 21% (29 cases); index 1% high and 3% (34 cases); dielectric constant κ 3% low and 37% (76 cases); Tauc gap 13% low and 23% (31 cases, and 1 with no value). Over amorphous materials of all sorts, they were 1% high and 2% for 50 bond lengths, and 1% high and 13% for 53 coordination numbers. No formation energy or thermal conductivity was compared.", "properties": {"density": {"bar": "met", "least_change_taken_as_resolved": "12%"}, "Young's modulus": {"bar": "missed, with an error in a change of 21% (23% among films), against a bar of 11% and 64% for predicting no change", "least_change_taken_as_resolved": "26%"}, "refractive index": {"bar": "missed, with an error in a change of 4.1% among films, against a bar of 3.5% and 19% for predicting no change", "least_change_taken_as_resolved": "7%"}, "dielectric constant κ": {"bar": "missed, with an error in a change of 37% (45% among films), against a bar of 15% and 90% for predicting no change", "least_change_taken_as_resolved": "57%"}, "Tauc gap": {"bar": "missed, with an error in a change of 23%, against a bar of 9% and 39% for predicting no change", "least_change_taken_as_resolved": "26%"}, "mean bond length": {"bar": "missed, with an error in a change of 2.7% among films, against a bar of 2% and 22% for predicting no change", "least_change_taken_as_resolved": "4%"}, "mean coordination number": {"bar": "missed, with an error in a change of 13% (15% among films), against a bar of 10% and 69% for predicting no change", "least_change_taken_as_resolved": "17%"}}}, "atoms_in_the_cell": {"Nb": 5, "O": 70, "Ta": 3, "Ti": 25}, "density_g_per_cm3": 4.639, "youngs_modulus_gpa": 137.284, "mean_coordination": 5.758, "mean_bond_length_angstrom": 1.966, "formation_energy_ev_per_atom": -3.198, "bulk_modulus_gpa": 108.014, "shear_modulus_gpa": 53.287, "failures": [], "structure_from_the_learned_potential": {"cubic_cell_side_angstrom": 10.594, "positions_angstrom": {"Nb": [[8.14, 2.08, 1.212], [5.201, 5.369, 7.307], [3.361, 0.51, 3.784], [4.261, 3.691, 2.552], [3.146, 4.285, 9.757]], "O": [[0.911, 3.494, 6.456], [2.62, 0.368, 9.648], [7.939, 10.231, 7.849], [9.551, 1.941, 4.989], [4.944, 9.682, 3.062], [5.644, 7.695, 1.352], [0.831, 7.914, 0.771], [6.837, 7.535, 3.949], [6.072, 9.409, 6.46], [7.481, 9.4, 2.008], [9.842, 1.73, 7.453], [8.547, 1.213, 10.279], [0.146, 4.52, 3.853], [2.554, 2.969, 8.315], [1.169, 7.016, 3.587], [1.802, 1.027, 6.788], [1.082, 4.815, 9.105], [1.164, 0.645, 4.338], [0.534, 9.903, 8.649], [4.698, 5.837, 3.223], [9.001, 9.106, 10.36], [3.233, 2.284, 4.674], [6.439, 8.723, 9.627], [5.027, 3.955, 8.864], [4.758, 4.391, 0.825], [2.08, 5.88, 5.523], [7.035, 5.319, 8.263], [2.502, 8.271, 6.993], [3.238, 5.509, 8.072], [10.374, 9.202, 2.998], [3.659, 2.364, 10.306], [7.042, 2.627, 6.29], [4.238, 4.084, 6.19], [8.127, 7.487, 6.855], [8.722, 7.234, 1.883], [7.766, 5.039, 3.065], [5.049, 6.323, 9.766], [8.891, 4.902, 5.762], [9.365, 4.044, 8.065], [9.895, 9.741, 6.046], [0.495, 1.995, 9.742], [3.334, 8.611, 10.173], [9.158, 1.01, 2.474], [2.276, 10.11, 2.487], [3.454, 10.094, 5.271], [3.986, 7.68, 4.718], [9.594, 6.498, 9.361], [6.589, 1.401, 2.01], [6.313, 5.386, 5.706], [9.274, 7.083, 4.465], [5.711, 0.923, 9.217], [9.468, 3.45, 1.751], [5.551, 3.458, 3.812], [5.46, 1.007, 4.481], [1.929, 3.623, 0.604], [2.607, 5.957, 0.134], [3.193, 7.543, 2.236], [7.403, 3.816, 0.532], [7.454, 6.203, 0.186], [4.941, 7.162, 7.124], [7.82, 9.854, 4.447], [4.39, 1.748, 6.94], [1.091, 2.103, 2.15], [0.04, 6.34, 6.85], [0.536, 0.115, 0.752], [3.813, 1.897, 2.272], [1.401, 7.497, 8.928], [4.124, 9.884, 7.988], [2.56, 4.543, 2.998], [10.534, 5.451, 1.195]], "Ta": [[7.533, 8.189, 0.501], [8.869, 5.98, 7.772], [8.867, 2.982, 6.331]], "Ti": [[0.717, 3.954, 2.181], [0.708, 6.401, 10.309], [5.186, 7.662, 3.167], [6.495, 0.041, 3.274], [8.711, 8.483, 3.295], [4.0, 1.32, 8.753], [6.148, 9.986, 8.373], [0.509, 3.202, 8.312], [8.587, 5.221, 1.464], [4.311, 8.778, 6.33], [8.107, 9.284, 6.341], [4.008, 7.257, 0.396], [0.16, 0.717, 5.977], [1.884, 1.679, 0.339], [10.03, 10.577, 9.882], [1.874, 6.568, 7.385], [2.301, 9.262, 8.728], [0.262, 0.492, 2.691], [7.611, 5.939, 4.621], [5.326, 2.562, 5.524], [2.571, 2.651, 6.383], [6.166, 4.903, 10.101], [0.189, 5.95, 4.911], [1.479, 8.393, 2.311], [2.954, 6.278, 3.899]]}}, "structure_relaxed_by_dft": {"cubic_cell_side_angstrom": 10.597, "positions_angstrom": {"Nb": [[8.162, 2.05, 1.23], [5.191, 5.37, 7.306], [3.329, 0.51, 3.811], [4.183, 3.642, 2.525], [3.231, 4.378, 9.776]], "O": [[0.89, 3.506, 6.459], [2.665, 0.369, 9.687], [7.931, 10.269, 7.844], [9.613, 1.917, 5.033], [4.945, 9.675, 3.058], [5.631, 7.69, 1.317], [0.81, 7.922, 0.778], [6.836, 7.502, 3.908], [6.079, 9.406, 6.454], [7.462, 9.394, 1.984], [9.885, 1.739, 7.505], [8.597, 1.22, 10.281], [0.123, 4.537, 3.835], [2.581, 3.019, 8.307], [1.159, 7.038, 3.605], [1.851, 1.084, 6.822], [1.098, 4.8, 9.182], [1.193, 0.638, 4.353], [0.562, 9.94, 8.654], [4.669, 5.843, 3.167], [8.989, 9.128, 10.354], [3.219, 2.298, 4.662], [6.426, 8.683, 9.585], [5.064, 3.913, 8.807], [4.782, 4.305, 0.835], [2.061, 5.883, 5.511], [7.029, 5.348, 8.283], [2.492, 8.303, 6.984], [3.197, 5.504, 8.034], [10.347, 9.209, 3.005], [3.681, 2.395, 10.267], [7.087, 2.662, 6.259], [4.227, 4.104, 6.161], [8.135, 7.515, 6.871], [8.708, 7.216, 1.842], [7.762, 5.015, 3.045], [4.848, 6.108, 9.795], [8.909, 4.92, 5.763], [9.397, 4.064, 8.074], [9.927, 9.752, 6.079], [0.591, 2.015, 9.812], [3.366, 8.589, 10.123], [9.136, 1.004, 2.52], [2.252, 10.108, 2.505], [3.469, 10.069, 5.263], [4.011, 7.65, 4.726], [9.559, 6.517, 9.384], [6.574, 1.415, 2.006], [6.318, 5.394, 5.716], [9.259, 7.08, 4.447], [5.705, 0.926, 9.201], [9.455, 3.446, 1.749], [5.488, 3.457, 3.779], [5.461, 1.013, 4.468], [2.04, 3.643, 0.679], [2.559, 5.982, 0.212], [3.184, 7.573, 2.241], [7.42, 3.774, 0.489], [7.369, 6.174, 0.175], [4.922, 7.171, 7.174], [7.823, 9.829, 4.438], [4.428, 1.777, 6.914], [1.053, 2.119, 2.17], [0.035, 6.364, 6.862], [0.542, 0.093, 0.794], [3.718, 1.842, 2.201], [1.39, 7.498, 8.918], [4.118, 9.91, 7.959], [2.531, 4.546, 3.034], [10.51, 5.437, 1.169]], "Ta": [[7.525, 8.176, 0.48], [8.869, 5.987, 7.775], [8.927, 2.998, 6.354]], "Ti": [[0.719, 3.966, 2.159], [0.695, 6.416, 10.308], [5.171, 7.658, 3.146], [6.488, 0.037, 3.258], [8.688, 8.473, 3.288], [3.998, 1.338, 8.713], [6.154, 9.987, 8.363], [0.559, 3.188, 8.377], [8.571, 5.22, 1.444], [4.331, 8.774, 6.342], [8.141, 9.305, 6.346], [3.982, 7.257, 0.418], [0.218, 0.727, 6.043], [2.009, 1.687, 0.405], [10.062, 10.586, 9.928], [1.872, 6.605, 7.355], [2.302, 9.279, 8.727], [0.26, 0.499, 2.716], [7.6, 5.923, 4.6], [5.361, 2.567, 5.504], [2.588, 2.765, 6.372], [6.217, 4.81, 10.088], [0.164, 5.94, 4.919], [1.445, 8.402, 2.326], [2.944, 6.293, 3.889]]}}, "run_times": ["melt and quench on the learned potential PET-MAD-S 1.6 (with VASP's single points, to correct its pressure), 6 runs (96 to 103 atoms): 6,161 to 8,961 s each on 4 vCPUs (AMD EPYC).", "r²SCAN+rVV10 relaxation in VASP, 6 runs (96 to 103 atoms): 863 to 6,653 s each on 16 vCPUs (AMD EPYC, Intel Xeon).", "r²SCAN response to a field in VASP, 4 runs (96 to 103 atoms): 1,338 to 2,291 s each on 16 vCPUs (AMD EPYC, Intel Xeon).", "r²SCAN+rVV10 force constants in VASP, 4 runs (96 to 103 atoms): 656 to 1,496 s each on 16 vCPUs (AMD EPYC, Intel Xeon).", "r²SCAN+rVV10 elastic constants in VASP, 6 runs (96 to 103 atoms): 1,145 to 3,691 s each on 16 vCPUs (AMD EPYC, Intel Xeon).", "HSE06 levels in VASP, 4 runs (96 to 103 atoms): 210 to 560 s each on 16 vCPUs (AMD EPYC).", "r²SCAN optical spectrum in VASP, 4 runs (96 to 103 atoms): 704 to 944 s each on 16 vCPUs (AMD EPYC, Intel Xeon)."]}